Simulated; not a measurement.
{"formula": "Sr2Ag4Sn3Bi", "space_group": "P-4m2", "property": "Bader charges", "method": {"name": "r²SCAN, with Bader's analysis of the density", "program": "our DFT code", "known_error": "In our tests on over 100 crystals, our DFT code's and VASP's mean charges of an element differed by 0.01 e in the median, and by about 0.3 e at most, in perchlorates, where our DFT code's match a calculation with all the electrons."}, "notes": ["Sites are numbered by element in the order of the structure's list, and are given only where an element's atoms differ by 0.05 e or more.", "A Bader charge is not an oxidation state: in a salt it's usually smaller, and in an alloy it also counts how the atoms share the space.", "Our own script averages the atoms' charges, and gives any maximum of the density on a bond between two like atoms of a non-metal or metalloid to those atoms.", "Electrons between the atoms, as in an electride, count as an atom's unless the density has a maximum there.", "The values leave out spin–orbit coupling.", "The remaining notes are on the crystal's structure and ground state.", "r²SCAN puts grey tin, the reference for Sn, about 0.1 eV per atom too far below white tin, the metal (against the real difference in Mehl et al., arXiv:2010.07168). So a metal's formation energy can be about 0.1 eV too high for each Sn atom, as our fit to measured intermetallics also finds, with a wide scatter. That changes its energy above the hull only where elemental Sn is a competing phase."], "values": {"mean_charges_e": {"Sr": 1.44, "Ag": -0.51, "Sn": -0.21, "Bi": -0.21}, "charges_of_unlike_sites_e": {"Ag1": -0.46, "Ag2": -0.46, "Ag3": -0.55, "Sn1": -0.11, "Sn2": -0.26}, "mean_basin_volumes_Å3": {"Sr": 21.4, "Ag": 25.1, "Sn": 29.3, "Bi": 32.0}}, "structure": {"cell": {"a": 4.742, "c": 11.699}, "sites": [["Sr", "2g", 0, 0.5, 0.2351], ["Ag", "1a", 0, 0, 0], ["Ag", "1b", 0.5, 0.5, 0], ["Ag", "2g", 0, 0.5, 0.6445], ["Sn", "1c", 0.5, 0.5, 0.5], ["Sn", "2g", 0, 0.5, 0.8742], ["Bi", "1d", 0, 0, 0.5]], "relaxed_in": "r²SCAN", "starting_structure": "a calculated one from the Alexandria database"}, "ground_state": {"method": "r²SCAN", "program": "our DFT code", "energy_above_hull_meV_per_atom": 55, "magnetic_order": "none"}, "run_times": {"this_property": ["Our DFT code, r²SCAN single point with Bader charges (10 atoms, 384 k-points): 45 s on 4 vCPUs (AMD EPYC)."]}}